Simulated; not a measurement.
{"material": "amorphous SiO₂/largely crystalline HfO₂ with an oxide layer of U, at 3.6×10¹⁴ cations/cm²", "family": "thinner and thicker dipole layers between amorphous silica and largely crystalline hafnia", "design": {"dopant": "U", "codopant": null, "share": 50, "cations": 4}, "added_cations_1e14_per_cm2": {"U": 3.63}, "method": "Learned potentials made this structure. NEP89 quenched the two films, and PET-MAD relaxed them, and then, with every mass set to 25 u, melted the middle of the stack at 5000 K, held it at 3200 K for 4.5 ps, cooled it to 1400 K in 9 ps and then to 100 K, and relaxed it. r²SCAN at 500 eV (PAW, Γ point, dipole correction) then relaxed it for up to 12 steps, towards 0.12 eV/Å. Atoms tagged 0 stayed where the potentials put them, and those tagged 2 moved as one body. The undoped stacks' and crystalline oxides' values were calculated beforehand in the DFT code, with the same PAW files. A threshold shift is the vacuum step of a blank, which is the same stack with a layer of HfO₂, less this stack's. The blank's layer has as many cations as this one. What HSE06 adds to the blank is taken from a blank with eight. No cell was tested for whether bonds still join the silica to the hafnia.", "check_against_measurements": "At this dose the method failed its check. With La, Al and Y, mean shifts from the blank were 0.165 V off, where predicting no shift gives 0.166, though the three came out in the measured order. From the stack with no layer, which wasn't the check's zero, they were 0.05 V off. The measured values were interpolated or scaled from other doses, and the other elements and quantities are unchecked at this one. No measured shift was compared for U.", "limits": "There is no silicon channel, gate metal or fixed charge, and the layer was put at the interface by hand. The potentials have no explicit long-range electrostatics. PET-MAD's energies favour large dipoles more than r²SCAN's do, so it probably exaggerates differences between layers. The slab's free faces can set its gap. The melt's height is fixed by an assumed volume for each oxide, which the added thickness mostly repeats.", "note": "This is one small glass. Its step scatters from glass to glass by 0.6 to 1.2 V, depending on the layer, so only the mean of many is a prediction. A state's shares are as the DFT code divides it among the atoms, and another division would give other shares.", "zero_of_the_shifts": "The blank only adds HfO₂ to HfO₂, which should shift nothing, yet its vacuum step lies 0.21 ± 0.05 V from that of the stack with no layer, for an unknown cause. So the zero of these shifts is unsure by about that much, and those from the blank were mostly more negative than the measured ones.", "threshold_shift_of_all_cells_V": {"mean": -0.295, "standard_error": 0.068, "cells": 122, "mean_from_the_stack_with_no_layer": -0.094}, "r2SCAN": {"vacuum_step_hafnia_less_silica_eV": -0.684, "slab_gap_eV": 0.875, "highest_filled_state_shares": {"O": 0.96, "Si": 0.0, "Hf": 0.04, "U": 0.0}, "lowest_empty_state_shares": {"O": 0.1, "Si": 0.0, "Hf": 0.0, "U": 0.9}, "threshold_shift_V": -1.169, "largest_force_left_eV_per_angstrom": 0.112, "dopants": {"U": {"effective_coordination_number": 4.16, "oxygen_bond_angstrom": 1.988, "share_of_its_oxygens_on_Si": 0.47, "share_of_its_oxygens_on_Hf": 0.35}}, "Si_O_Si_bridges": 42, "oxygens_on_one_Si": 12, "O_O_bonds": 0}, "structure_from_the_learned_potentials": {"cell_angstrom": [10.5, 10.5, 28.0], "elements": "O O O O Si O Si O O O O O Si O O Si Si Si O Si Si O O O Si O Si O O Si O O O Si O O O O O Si Si O O Si O O O O O Si Si O O O O O O Si Si O Si O O O Si Si O O Si O O Si O O Hf Hf O O O O O O O O O Hf Hf O Hf O Hf Hf Hf Hf O O Hf O Hf O O O O O O O O Hf Hf O Hf Hf Hf O O O Hf O O O O O O Hf O Hf O O O O O O Hf Hf O O O Hf O O O O Hf Hf U U O U O O O O O O O O O O O U", "tags": "1011000011011110101110010000111011011111000100010111010000001110010100101121121211222112121112222122121112122222112222212112111112122121111222121111111111111111", "positions_angstrom": [[7.968, 5.708, 15.24], [8.443, 6.073, 7.565], [10.332, 7.722, 12.177], [6.614, 10.193, 14.479], [9.724, 2.888, 8.046], [2.887, 0.908, 7.751], [4.263, 3.494, 6.718], [10.034, 6.24, 5.555], [1.257, 9.654, 9.452], [5.698, 9.852, 12.075], [4.219, 4.968, 6.052], [10.223, 0.358, 12.167], [4.477, 2.343, 9.564], [4.743, 7.283, 10.411], [8.39, 5.996, 12.663], [7.697, 0.242, 5.576], [3.519, 6.977, 11.494], [8.454, 5.959, 5.932], [7.615, 4.144, 9.626], [2.735, 10.402, 9.038], [7.282, 6.066, 13.822], [3.634, 6.554, 7.913], [2.22, 6.694, 5.749], [2.433, 10.285, 12.935], [1.938, 1.7, 6.664], [7.77, 4.581, 5.341], [6.352, 8.117, 5.835], [4.83, 7.526, 5.691], [9.222, 6.238, 10.233], [6.996, 10.385, 11.163], [2.211, 5.249, 18.608], [3.028, 2.708, 5.962], [8.944, 8.818, 8.795], [8.734, 5.269, 9.036], [8.655, 2.882, 6.859], [8.935, 1.984, 9.17], [8.547, 1.543, 15.273], [0.963, 8.436, 14.579], [2.404, 7.123, 10.278], [7.487, 2.469, 9.786], [7.491, 9.409, 8.219], [9.236, 10.458, 5.132], [0.541, 7.594, 7.65], [6.688, 9.157, 13.23], [6.641, 9.567, 5.103], [3.904, 3.24, 8.311], [10.012, 4.357, 8.681], [6.83, 9.855, 9.636], [6.643, 8.289, 7.418], [3.615, 7.524, 9.207], [9.732, 6.257, 11.815], [0.959, 0.82, 14.762], [7.672, 0.173, 7.21], [7.38, 1.487, 11.139], [0.144, 10.117, 7.417], [0.609, 8.67, 5.248], [5.844, 3.1, 6.547], [0.024, 8.908, 8.498], [0.727, 7.261, 6.049], [7.322, 1.73, 5.024], [0.993, 4.348, 13.494], [3.633, 1.958, 15.593], [3.64, 9.074, 8.746], [1.306, 0.767, 5.492], [0.179, 10.134, 5.787], [7.904, 0.088, 15.42], [0.671, 2.4, 7.465], [0.267, 5.014, 12.168], [3.73, 6.478, 6.316], [7.495, 7.1, 5.29], [6.045, 2.07, 9.126], [7.357, 3.101, 5.93], [7.743, 7.425, 17.299], [7.388, 5.212, 18.399], [7.41, 7.172, 22.548], [0.753, 3.569, 18.783], [10.237, 7.196, 17.255], [8.558, 1.923, 22.976], [4.759, 2.034, 13.342], [8.884, 3.674, 21.163], [7.593, 9.074, 19.138], [10.245, 5.446, 19.304], [3.308, 5.419, 22.974], [0.91, 3.67, 20.97], [0.871, 8.922, 22.929], [1.021, 0.232, 18.838], [10.334, 2.214, 15.966], [8.559, 8.921, 22.976], [8.824, 5.667, 17.05], [6.159, 3.675, 20.964], [3.722, 9.03, 17.643], [3.524, 1.87, 17.771], [1.077, 7.062, 18.783], [7.41, 3.673, 22.55], [3.314, 8.926, 22.973], [6.118, 8.924, 22.918], [4.75, 8.925, 21.443], [3.595, 9.023, 15.398], [10.002, 8.923, 21.454], [3.313, 1.923, 22.972], [9.028, 9.439, 15.04], [3.629, 3.673, 21.155], [0.037, 3.5, 14.448], [2.255, 1.928, 19.282], [6.129, 4.952, 13.422], [3.634, 7.173, 21.163], [7.359, 2.041, 18.574], [4.749, 1.925, 21.443], [7.413, 0.172, 22.549], [0.869, 1.924, 22.931], [10.001, 1.924, 21.455], [2.163, 3.671, 22.553], [6.236, 3.595, 18.875], [4.894, 0.254, 17.46], [8.882, 7.176, 21.158], [6.113, 5.424, 22.92], [2.163, 7.173, 22.554], [6.16, 7.171, 20.962], [0.912, 7.176, 20.969], [3.958, 5.678, 15.385], [3.633, 0.176, 21.156], [2.315, 3.368, 13.19], [10.263, 8.905, 19.287], [2.168, 0.172, 22.555], [10.242, 1.911, 19.375], [6.413, 7.291, 18.819], [9.768, 3.82, 17.197], [1.585, 2.769, 17.049], [4.943, 1.914, 19.368], [0.865, 5.427, 22.921], [4.974, 7.287, 17.399], [8.556, 5.426, 22.973], [4.747, 5.422, 21.445], [3.892, 5.549, 17.536], [6.117, 1.926, 22.917], [2.25, 8.794, 19.002], [7.495, 10.27, 16.959], [9.038, 8.992, 17.636], [5.032, 8.928, 19.296], [8.886, 0.173, 21.164], [0.912, 0.172, 20.974], [6.161, 0.172, 20.963], [6.434, 0.281, 18.778], [9.997, 5.426, 21.449], [4.418, 3.836, 12.914], [3.015, 0.765, 14.354], [5.004, 5.527, 19.308], [0.037, 9.568, 13.35], [4.53, 3.241, 10.897], [2.434, 0.156, 17.313], [3.596, 0.972, 9.992], [7.993, 9.512, 12.226], [2.463, 7.188, 16.986], [6.601, 7.604, 13.685], [10.2, 0.226, 17.302], [3.67, 5.478, 12.119], [4.703, 3.667, 17.455], [1.545, 5.696, 14.287], [3.29, 7.807, 12.84], [2.776, 7.224, 14.856]]}, "structure_after_r2SCAN": {"cell_angstrom": [10.5, 10.5, 28.0], "elements": "O O O O Si O Si O O O O O Si O O Si Si Si O Si Si O O O Si O Si O O Si O O O Si O O O O O Si Si O O Si O O O O O Si Si O O O O O O Si Si O Si O O O Si Si O O Si O O Si O O Hf Hf O O O O O O O O O Hf Hf O Hf O Hf Hf Hf Hf O O Hf O Hf O O O O O O O O Hf Hf O Hf Hf Hf O O O Hf O O O O O O Hf O Hf O O O O O O Hf Hf O O O Hf O O O O Hf Hf U U O U O O O O O O O O O O O U", "tags": "1011000011011110101110010000111011011111000100010111010000001110010100101121121211222112121112222122121112122222112222212112111112122121111222121111111111111111", "positions_angstrom": [[7.57, 5.913, 15.119], [8.443, 6.073, 7.565], [9.997, 7.896, 12.074], [6.15, 10.34, 14.295], [9.724, 2.888, 8.046], [2.887, 0.908, 7.751], [4.263, 3.494, 6.718], [10.034, 6.24, 5.555], [1.25, 9.673, 9.452], [5.467, 9.919, 11.848], [4.219, 4.968, 6.052], [9.919, 0.473, 11.876], [4.453, 2.345, 9.556], [4.633, 7.264, 10.412], [8.038, 6.141, 12.536], [7.697, 0.242, 5.576], [3.341, 6.989, 11.409], [8.454, 5.959, 5.932], [7.58, 4.137, 9.57], [2.721, 10.414, 9.04], [6.906, 6.186, 13.685], [3.634, 6.554, 7.913], [2.22, 6.694, 5.749], [1.912, 10.384, 13.009], [1.938, 1.7, 6.664], [7.77, 4.581, 5.341], [6.352, 8.117, 5.835], [4.83, 7.526, 5.691], [9.014, 6.335, 10.138], [6.84, 10.459, 11.093], [1.726, 5.673, 18.358], [3.028, 2.708, 5.962], [8.943, 8.836, 8.799], [8.698, 5.26, 8.995], [8.655, 2.882, 6.859], [8.913, 1.986, 9.165], [8.002, 1.865, 14.939], [0.473, 8.658, 14.495], [2.288, 7.176, 10.159], [7.458, 2.478, 9.752], [7.491, 9.409, 8.219], [9.236, 10.458, 5.132], [0.541, 7.594, 7.65], [6.309, 9.252, 13.109], [6.641, 9.567, 5.103], [3.904, 3.24, 8.311], [10.012, 4.357, 8.681], [6.796, 9.878, 9.595], [6.643, 8.289, 7.418], [3.568, 7.553, 9.167], [9.408, 6.424, 11.725], [0.388, 1.126, 14.515], [7.672, 0.173, 7.21], [7.295, 1.532, 11.122], [0.144, 10.117, 7.417], [0.609, 8.67, 5.248], [5.844, 3.1, 6.547], [0.024, 8.908, 8.498], [0.727, 7.261, 6.049], [7.322, 1.73, 5.024], [0.622, 4.56, 13.358], [3.17, 2.45, 15.298], [3.635, 9.1, 8.713], [1.306, 0.767, 5.492], [0.179, 10.134, 5.787], [7.408, 0.406, 15.179], [0.671, 2.4, 7.465], [-0.029, 5.206, 12.008], [3.73, 6.478, 6.316], [7.495, 7.1, 5.29], [6.009, 2.061, 9.11], [7.357, 3.101, 5.93], [7.295, 7.823, 17.031], [6.932, 5.666, 18.242], [6.935, 7.613, 22.248], [0.276, 4.001, 18.489], [9.8, 7.64, 16.979], [8.083, 2.364, 22.676], [4.229, 1.989, 13.102], [8.409, 4.115, 20.863], [7.134, 9.49, 18.872], [9.734, 5.899, 18.946], [2.833, 5.86, 22.673], [0.435, 4.111, 20.67], [0.396, 9.363, 22.628], [0.561, 0.682, 18.535], [9.754, 2.55, 15.779], [8.084, 9.362, 22.676], [8.414, 6.07, 16.944], [5.684, 4.116, 20.663], [3.313, 9.444, 17.349], [3.096, 2.326, 17.456], [0.606, 7.53, 18.505], [6.936, 4.113, 22.249], [2.839, 9.367, 22.672], [5.643, 9.365, 22.617], [4.275, 9.366, 21.143], [3.225, 9.349, 15.162], [9.527, 9.364, 21.154], [2.838, 2.364, 22.672], [8.588, 9.762, 14.947], [3.154, 4.113, 20.855], [-0.427, 3.745, 14.221], [1.834, 2.273, 18.96], [5.754, 5.037, 13.35], [3.159, 7.614, 20.863], [6.913, 2.469, 18.296], [4.274, 2.365, 21.142], [6.938, 0.612, 22.249], [0.394, 2.365, 22.631], [9.526, 2.364, 21.155], [1.688, 4.112, 22.253], [5.791, 4.012, 18.606], [4.41, 0.7, 17.17], [8.408, 7.617, 20.858], [5.638, 5.864, 22.62], [1.688, 7.613, 22.253], [5.685, 7.612, 20.661], [0.437, 7.616, 20.669], [3.52, 6.063, 15.177], [3.158, 0.616, 20.856], [1.938, 3.569, 13.092], [9.815, 9.342, 18.981], [1.693, 0.613, 22.254], [9.798, 2.338, 19.073], [5.965, 7.725, 18.553], [9.259, 4.18, 16.961], [1.07, 3.144, 16.778], [4.492, 2.358, 19.061], [0.391, 5.868, 22.621], [4.511, 7.703, 17.142], [8.081, 5.866, 22.672], [4.272, 5.863, 21.145], [3.426, 5.957, 17.336], [5.642, 2.366, 22.616], [1.788, 9.304, 18.638], [6.999, 10.689, 16.724], [8.566, 9.399, 17.346], [4.579, 9.382, 18.995], [8.411, 0.613, 20.863], [0.437, 0.612, 20.673], [5.686, 0.613, 20.663], [5.972, 0.712, 18.517], [9.522, 5.867, 21.148], [4.072, 3.831, 12.836], [2.439, 0.948, 14.439], [4.533, 5.949, 19.031], [-0.431, 9.791, 13.19], [4.489, 3.307, 10.866], [1.982, 0.59, 16.774], [3.559, 0.997, 10.002], [7.738, 9.61, 12.257], [2.01, 7.579, 16.734], [6.198, 7.705, 13.533], [9.725, 0.682, 17.016], [3.36, 5.477, 12.002], [4.239, 4.101, 17.175], [1.113, 5.917, 14.174], [3.075, 7.896, 12.695], [2.301, 7.525, 14.643]]}, "run_times": ["melt and quench of 2 cells with the learned potential PET-MAD, 64 runs (160 atoms): 1,976 to 4,891 s each on 4 vCPUs (AMD EPYC, Intel Xeon).", "r²SCAN relaxation, 128 runs (160 atoms): 357 to 4,882 s each on 16 vCPUs (AMD EPYC, Intel Xeon).", "HSE06 single point, 4 runs (160 atoms): 571 to 777 s each on 16 vCPUs (AMD EPYC)."]}